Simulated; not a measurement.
{"series": "β-Hydride elimination from Et in GeEtZ3, in the gas", "what_changes": "the ligand Z, which stays", "about": "These values are gathered from the members' own records, and the series may have further members that aren't given here. A pair of members is compared in the methods that have both. The methods disagree on it if two put it in opposite orders, each by more than any stated margin, and it's otherwise too close to tell if one is within that margin. Signs are counted likewise. A percentage is null where the mean size is within the margin. Agreement between methods doesn't show that they're right.", "quantities": [{"quantity": "the reaction's enthalpy at 298 K, in kJ/mol", "methods_and_checks": ["Single points, in Gaussian bases, on PBE0-D3(BJ) structures, with shared vibrational and spin–orbit terms. CCSD(T) is in a triple-zeta basis, with MP2's correction to quadruple zeta. A member may never have been made. The check that follows covers only the members that are marked as within it. On 16 measured enthalpies of reductive elimination (of H2, CH4, SiH4 or a halogen, mostly from groups 13 and 14), ωB97M-V is off by a mean of 11 kJ/mol (3.7%), and passes the marks that were set beforehand."], "members": [{"member": "GeH3Et (Z = H)", "ωB97M-V": 110.1, "PBE0-D3(BJ)": 124.0, "r²SCAN-D4": 114.7, "ωB97M(2)": 112.3, "CCSD(T)": 107.9}, {"member": "GeMe3Et (Z = Me)", "ωB97M-V": 116.2, "PBE0-D3(BJ)": 128.8, "r²SCAN-D4": 119.8, "ωB97M(2)": 118.0, "CCSD(T)": 114.4}, {"member": "GeEt4 (Z = Et)", "ωB97M-V": 117.1, "PBE0-D3(BJ)": 129.5, "r²SCAN-D4": 119.9, "ωB97M(2)": 118.7, "CCSD(T)": 115.2}, {"member": "GeEtCl3 (Z = Cl)", "ωB97M-V": 143.1, "PBE0-D3(BJ)": 156.8, "r²SCAN-D4": 148.9, "ωB97M(2)": 145.6, "CCSD(T)": 141.1}], "agreement": {"margin": 4.0, "all methods": {"on_each_member's_sign": {"agree": 4, "disagree": 0}, "on_each_pair's_order": {"agree": 5, "disagree": 0, "too_close_to_tell": 1}}, "PBE0-D3(BJ) against ωB97M-V": {"on_each_member's_sign": {"agree": 4, "disagree": 0}, "on_each_pair's_order": {"agree": 5, "disagree": 0, "too_close_to_tell": 1}, "mean_difference": 13.2, "mean_absolute_difference_as_percent_of_the_mean_size": 10.8, "mean_absolute_difference_in_changes_between_members_as_percent_of_their_mean_size": 5.6}, "r²SCAN-D4 against ωB97M-V": {"on_each_member's_sign": {"agree": 4, "disagree": 0}, "on_each_pair's_order": {"agree": 5, "disagree": 0, "too_close_to_tell": 1}, "mean_difference": 4.2, "mean_absolute_difference_as_percent_of_the_mean_size": 3.5, "mean_absolute_difference_in_changes_between_members_as_percent_of_their_mean_size": 10.0}, "ωB97M(2) against ωB97M-V": {"on_each_member's_sign": {"agree": 4, "disagree": 0}, "on_each_pair's_order": {"agree": 5, "disagree": 0, "too_close_to_tell": 1}, "mean_difference": 2.03, "mean_absolute_difference_as_percent_of_the_mean_size": 1.7, "mean_absolute_difference_in_changes_between_members_as_percent_of_their_mean_size": 3.1}, "CCSD(T) against ωB97M-V": {"on_each_member's_sign": {"agree": 4, "disagree": 0}, "on_each_pair's_order": {"agree": 5, "disagree": 0, "too_close_to_tell": 1}, "mean_difference": -1.97, "mean_absolute_difference_as_percent_of_the_mean_size": 1.6, "mean_absolute_difference_in_changes_between_members_as_percent_of_their_mean_size": 1.3}}}, {"quantity": "the saddle point's enthalpy over the separate reactants at 298 K, in kJ/mol", "methods_and_checks": ["Single points, in Gaussian bases, on PBE0-D3(BJ) structures, with shared vibrational and spin–orbit terms. CCSD(T) is in a triple-zeta basis, with MP2's correction to quadruple zeta. A member may never have been made. The check that follows covers only the members that are marked as within it. A check on 9 measured activation energies (of β-hydride elimination from alkyls of B, Al and Ga, and of the decay of SiH4, Si2H6 and GeH4) missed its marks, as only 5 gave a saddle in PBE0. With ωB97M-V added for such saddles, 9 of the same cases give one, and ωB97M-V is off by a mean of 10 kJ/mol (6.3%), and most on Si2H6, whose saddle lies under its products. Its changes between like molecules are 83% off, and too few are clear for a verdict."]}]}